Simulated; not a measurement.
{"formula": "CsSCN", "space_group": "Pnma", "property": "the elastic constants, and the bulk, shear and Young's moduli", "method": {"name": "small strains, starting from the crystal as relaxed in LAK", "program": "VASP 6.6.1", "run_in": "LAK", "as_run": ["VASP strained the relaxed crystal, in LAK."], "in_general": "The cell is strained slightly along each independent direction, its atoms are relaxed, and the elastic constants are read from the stresses, in the ground state's own method and magnetic order. The moduli are Hill's means for a dense polycrystal at 0 K. They say how a perfect crystal gives at first, and nothing of when it yields or breaks. Our DFT code, VASP or ABINIT gives the forces and stresses, and our own scripts fit the constants to them. Outside our DFT code they also relax the atoms, and they correct VASP's stress for its cutoff."}, "notes": ["VASP strained the relaxed crystal, in LAK."], "caution": "Some of these results are doubtful; see the notes after them.", "structure": {"cell": {"a": 8.001, "b": 6.255, "c": 8.357}, "sites": [["Cs", "4c", 0.1744, 0.25, 0.1084], ["C", "4c", 0.1713, 0.25, 0.5596], ["N", "4c", 0.2853, 0.25, 0.4699], ["S", "4c", 0.0176, 0.25, 0.6879]], "relaxed_in": "LAK", "starting_structure": "a calculated one from the Materials Project"}, "values": {"bulk_modulus_in_GPa": null, "shear_modulus_in_GPa": null, "Young's_modulus_in_GPa": null}, "notes_on_the_results": {"notes": ["Stiffness: no reliable result. Two cells with opposite strains lie on average 0.13 meV per atom lower than they would if their stress were linear in the strain, so the stresses give no reliable elastic constants. That happens where the atoms are about to shift off their places, and any strain of that kind tips them.", "A linear fit to the stresses all the same gives, in GPa, C₁₁ = 25.3, C₁₂ = 11.0, C₁₃ = 20.4, C₂₂ = 28.4, C₂₃ = 7.9, C₃₃ = 33.5, C₄₄ = 2.0, C₅₅ = 9.9, C₆₆ = 2.9 (atoms relaxed under strains of about 1%, x along a and y in the plane of a and b). Hill's mean of those gives a bulk modulus of 18.2 GPa and a shear modulus of 5.0 GPa. These numbers may be far off, and don't count as results."]}, "run_times": {"this_calculation": ["The learned potential PET-OMat, finite-difference Hessian to precondition DFT's relaxation, 7 runs (16 atoms): 10 to 15 s each on 4 vCPUs (Intel Xeon), summing to 80 s.", "VASP, LAK relaxation in a fixed cell for the elastic constants, 7 runs (16 atoms, 48 k-points): from 8.0 min (6 steps) to 20 min (13 steps) on 16 vCPUs, summing to 1.9 h.", "Together these used 30 vCPU-hours."]}}